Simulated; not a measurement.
{"formula": "YScCr2B8", "space_group": "Pmc2_1", "property": "Bader charges", "method": {"name": "r²SCAN, with Bader's analysis of the density", "program": "our DFT code", "known_error": "In our tests on over 100 crystals, our DFT code's and VASP's mean charges of an element differed by 0.01 e in the median, and by about 0.3 e at most, in perchlorates, where our DFT code's match a calculation with all the electrons."}, "notes": ["Sites are numbered by element in the order of the structure's list, and are given only where an element's atoms differ by 0.05 e or more.", "A Bader charge is not an oxidation state: in a salt it's usually smaller, and in an alloy it also counts how the atoms share the space.", "Our own script averages the atoms' charges, and gives any maximum of the density on a bond between two like atoms of a non-metal or metalloid to those atoms.", "Electrons between the atoms, as in an electride, count as an atom's unless the density has a maximum there.", "The remaining notes are on the crystal's structure and ground state.", "r²SCAN puts the magnetic metals Cr, Fe and Co too low in energy beside many of their compounds, so one that has been made can seem unstable, most of all where that element is among its competing phases.", "r²SCAN can give a metal moments that are too large, or that the real one lacks, and can choose the wrong order."], "values": {"mean_charges_e": {"Y": 1.74, "Sc": 1.7, "Cr": 0.89, "B": -0.65}, "charges_of_unlike_sites_e": {"B1": -0.65, "B2": -0.68, "B3": -0.71, "B4": -0.6, "B5": -0.6, "B6": -0.72, "B7": -0.63, "B8": -0.63}, "mean_basin_volumes_Å3": {"Y": 12.2, "Sc": 9.6, "Cr": 9.3, "B": 9.1}}, "structure": {"cell": {"a": 3.388, "b": 11.346, "c": 5.879}, "sites": [["Y", "2a", 0, 0.1001, 0], ["Sc", "2a", 0, 0.4019, 0.2496], ["Cr", "2a", 0, 0.1708, 0.4971], ["Cr", "2a", 0, 0.3369, 0.7522], ["B", "2b", 0.5, 0.0602, 0.649], ["B", "2b", 0.5, 0.0669, 0.342], ["B", "2b", 0.5, 0.2064, 0.7371], ["B", "2b", 0.5, 0.2223, 0.2607], ["B", "2b", 0.5, 0.2858, 0.9897], ["B", "2b", 0.5, 0.3015, 0.5089], ["B", "2b", 0.5, 0.4372, 0.9125], ["B", "2b", 0.5, 0.4455, 0.603]], "relaxed_in": "r²SCAN", "starting_structure": "a calculated one from the Open Quantum Materials Database"}, "ground_state": {"method": "r²SCAN", "program": "our DFT code", "energy_above_hull_meV_per_atom": 8, "magnetic_order": "antiferromagnetic"}, "run_times": {"this_property": ["Our DFT code, r²SCAN single point with Bader charges (24 atoms, 360 k-points, spin-polarised): 2.4 min on 16 vCPUs (AMD EPYC)."]}}